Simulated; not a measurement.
{"step": "SiFI* → SiF* + I*", "face": "CoSi₂(111)", "about": "Part of a network of reactions for the thermal atomic layer deposition of CoSi2 on itself. The slab was cut from the crystal at rev-vdW-DF2's lattice (a = 5.349 Å), and is 10.7 Å thick, with its lowest 50% of atoms held and Si outermost. In rev-vdW-DF2 it had the lowest surface energy of 18 endings of 9 low-index faces that aren't polar, each in its smallest cell, at chemical potentials midway between those of the film's equilibria with its two neighbouring solids. In rev-vdW-DF2's tests of this slab with Cl, CO and an adatom, a finer k-mesh than the energies' moved an energy of adsorption by up to 0.02 eV (1.6%), a wider cell (where the site was the same) by 0.01 eV (1.2%), and more held layers by 0.09 eV (7.5%), where the percentages are of those energies' mean size.", "method": "Plane-wave PAW DFT in our DFT code. rev-vdW-DF2 made the structures and vibrations, from starts that learned potentials proposed, and r²SCAN+rVV10, optB88-vdW and RPBE are single points on those structures. optB88-vdW is close kin to rev-vdW-DF2, so their agreement shows little, and RPBE has no dispersion, so it binds large fragments too weakly. A star marks what is adsorbed. Each fragment is alone in its cell on a clean face, where a film that grows is crowded and rough. Energies are electronic, with no zero-point energy unless they say so. The slab is Co36Si72, with its lowest 54 atoms held, in a cell of 1.12 nm² by 27.5 Å, with a dipole correction. Its k-mesh is 2×2 shifted for structures and 3×3 shifted for energies, which are extrapolated from a Gaussian smearing of 0.2 eV. Each energy had a search for lower electronic states. rev-vdW-DF2's also tested for a magnet, and the other methods have spin only where it found one. Wavenumbers are with the slab held still, so by the reduced mass the stretch of a bond to one of its atoms is too low, by up to about half where that atom is much the lighter. Reactants and products are each at their lowest found, and apart, from runs that aren't among those timed here. Atoms count as bonded within 1.22 times the sum of their covalent radii plus 0.1 Å, and hollows of different stacking aren't told apart.", "search": "The learned potential PET-MAD began 18 scans and 40 guesses with the bonds half made, and refined the lowest, which it also tried at 24 other places. Another learned potential climbed from 32 copies of the lowest tops. DFT tried 4 of the lowest paths, and a lower one may exist. Moves between sites and conformers are taken to be faster than the step. One calculator jumped between all these structures, which is the likely cause of any warning on its trajectory's energy.", "known_errors": ["Against 15 barriers of small molecules on Ru, Rh, Ir and NiAl, derived from measurements (three are those of functionals that match molecular beams, one of them RPBE), the mean absolute error was 0.41 eV (46% of the mean size) in rev-vdW-DF2, 0.50 (55%) in r²SCAN+rVV10, 0.35 (39%) in optB88-vdW and 0.16 (18%) in RPBE. On average rev-vdW-DF2 put the 7 from the gas 0.56 eV (77%) too low, the 5 splittings on the surface 0.29 eV (31%) too low and the 3 recombinations 0.28 eV (22%) too high. In rev-vdW-DF2, 29 differences between them of over 0.2 eV (0.87 on average) were 58% off, and 86% had the right sign. So rev-vdW-DF2 missed our pass mark (0.2 eV and 25%, with differences under 50% off and 85% right in sign). RPBE met it. Trends between faces are barely tested. No measured case had a halogen, a precursor or a large ligand, or was on Mo or a silicide.", "A random 162 steps were searched again on PET-MAD alone, about three times as hard and from another seed. In rev-vdW-DF2 its top was over 0.1 eV lower (about 14% of a typical barrier) in 24, and that much higher in 11. Only 10 of the lower ones were converged saddles that lead to the products, and those were at most 0.5 eV lower.", "As a test of the program alone, VASP made r²SCAN+rVV10 single points on the same structures for 1099 steps of smaller fragments without spin. Its barriers differed from our DFT code's by a mean 0.004 eV (0.6% of their mean size), and by at most 0.03."], "outcome": "The top is a saddle that was converged on DFT's forces, with a negative curvature along its mode. DFT relaxations from its two sides gave the structures before and after it. Those could stop at 0.05 eV/Å, so either may be a shelf and no true minimum.", "top_above_the_reactants_eV": {"rev-vdW-DF2": 0.34, "r²SCAN+rVV10": 0.3, "optB88-vdW": 0.42, "RPBE": 0.51, "range": "0.21 eV, 54% of their mean size (0.12 eV without RPBE)"}, "reaction_energy_eV": {"rev-vdW-DF2": -0.36, "r²SCAN+rVV10": -0.62, "optB88-vdW": -0.18, "RPBE": -0.4, "range": "0.44 eV, 113% of their mean size (0.44 eV without RPBE)", "signs": "agree"}, "rates": {"about": "By transition-state theory, at kT/h over the highest in free energy of the top and the two sides, with no tunnelling, diffusion or count of equivalent paths. Where two fragments meet, a constant is per site, and is to be multiplied by both coverages. The adsorbate's atoms vibrate harmonically on a rigid slab, with imaginary modes and those under 50 cm⁻¹ raised to that, which understates the entropy of what is loosely bound.", "°C": [200, 300, 400], "forward": {"rev-vdW-DF2_zero_point_change_to_the_top_eV": -0.02, "rev-vdW-DF2_prefactor_over_the_top_at_300_°C_per_s": "7.4e+12", "log10_rate_constant_per_s": {"rev-vdW-DF2": [9.4, 10.1, 10.5], "r²SCAN+rVV10": [9.9, 10.4, 10.8], "optB88-vdW": [8.6, 9.4, 9.9], "RPBE": [7.6, 8.5, 9.2], "range": [2.3, 1.9, 1.6], "range_without_RPBE": [1.3, 1.0, 0.9]}}, "backward": {"rev-vdW-DF2_zero_point_change_to_the_top_eV": -0.01, "rev-vdW-DF2_prefactor_over_the_top_at_300_°C_per_s": "8.5e+12", "log10_rate_constant_per_s": {"rev-vdW-DF2": [5.6, 6.9, 7.8], "r²SCAN+rVV10": [3.3, 5.0, 6.2], "optB88-vdW": [6.7, 7.8, 8.6], "RPBE": [3.3, 5.0, 6.2], "range": [3.4, 2.8, 2.4], "range_without_RPBE": [3.4, 2.8, 2.4]}}}, "in_rev-vdW-DF2": {"apart": {"SiFI*": "Si to 1 Co and 1 Si", "SiF*": "Si to 3 Co and 4 Si", "I*": "I to 1 Co and 1 Si"}, "along_the_path": {"before": {"eV_against_the_top_on_the_structures_mesh": -0.18, "parting_Si2–I3_Å": 2.77, "bonded": "Si to 1 Co and 2 Si; I to 1 Co and 2 Si"}, "top": {"eV_against_the_top_on_the_structures_mesh": 0.0, "parting_Si2–I3_Å": 3.52, "bonded": "Si to 1 Co and 2 Si; I to 1 Co and 1 Si"}, "after": {"eV_against_the_top_on_the_structures_mesh": -0.16, "parting_Si2–I3_Å": 4.12, "bonded": "Si to 1 Co and 2 Si; I to 1 Co and 1 Si"}}, "at_the_top": {"bonds_to_the_slab_Å": {"Si2–Co(s)": [2.12], "Si2–Si(s)": [2.35, 2.71], "I3–Co(s)": [2.68], "I3–Si(s)": [2.78]}, "own_bonds_Å": {"F1–Si2": 1.61}, "bader_charge_e": -0.08, "bader_charges_e": {"F1": -0.86, "Si2": 1.03, "I3": -0.25}, "work_function_eV": {"clean": 5.15, "with_it": 4.98}, "d_band_centre_of_the_bonded_atoms_when_clean_eV": -1.26, "largest_move_of_a_slab_atom_Å": 0.2, "wavenumbers_cm-1": "113i 31 52 82 100 111 239 280 862", "structure_Å": "F1 0.00 0.00 2.94; Si2 0.46 -0.29 1.42; I3 -1.58 -3.09 2.06; Co(s) -0.01 -0.24 -0.64; Si(s) 2.11 -1.40 0.16; Si(s) 0.09 2.02 0.05; Co(s) -1.79 -3.54 -0.57; Si(s) -1.88 -1.29 -0.04"}}, "run_times": ["a search for a fragment's poses with the learned potential PET-MAD (111 atoms): 636 s on 16 vCPUs (AMD EPYC).", "a search for a step's saddles with the learned potential PET-MAD (111 atoms): 1,738 s on 16 vCPUs (AMD EPYC).", "rev-vdW-DF2 search for a saddle and its ends in our DFT code, with the learned potential PET-MAD choosing the steps, 2 runs (111 atoms): 366 to 2,058 s each on 16 vCPUs (AMD EPYC, Intel Xeon).", "rev-vdW-DF2 relaxation of a slab in our DFT code (108 atoms): 32 s on 16 vCPUs (AMD EPYC).", "rev-vdW-DF2 single point on a slab in our DFT code, with a search for lower electronic states, 3 runs (108 to 111 atoms): 19 to 888 s each on 16 vCPUs (AMD EPYC, Intel Xeon).", "r²SCAN+rVV10 single point on a slab in our DFT code, with a search for lower electronic states, 2 runs (108 to 111 atoms): 115 to 181 s each on 16 vCPUs (AMD EPYC).", "optB88-vdW single point on a slab in our DFT code, with a search for lower electronic states, 2 runs (108 to 111 atoms): 45 to 56 s each on 16 vCPUs (AMD EPYC).", "RPBE single point on a slab in our DFT code, with a search for lower electronic states, 2 runs (108 to 111 atoms): 34 to 42 s each on 16 vCPUs (AMD EPYC).", "searches for saddles and their ends with a learned potential, and not DFT (111 atoms): 14 s on one shared H100.", "rev-vdW-DF2 force constants of an adsorbate by finite differences in our DFT code (111 atoms): 254 s on 16 vCPUs (AMD EPYC)."]}